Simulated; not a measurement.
{"formula": "SnV3O9", "space_group": "Cc", "property": "piezoelectric response", "method": {"name": "r²SCAN+U (U = 1 eV on V), from the Berry phases and stresses of strained cells, the Born charges and the vibrations at Γ, at 0 K, with those charges from Berry phases, and with the electronic permittivity in HSE06, in its magnetic order", "program": "dft", "known_error": "In our tests of r²SCAN on three crystals like wurtzite, d₃₃ was 2 to 20% from the measured one, and a soft crystal's coefficients, or those whose electrons' and atoms' parts largely cancel, can be much further off; none of those tests was on a magnet."}, "notes": ["Perturbation theory here doesn't take r²SCAN with spin, so the electronic permittivity, on which k² and g rest in part, is HSE06's. In our tests HSE06's electronic permittivity was 5% below the measured one in MnO, and 7 to 25% below PBEsol+U's in four oxides.", "The coefficients are the independent ones of one domain, in Voigt's notation, with x along a and y in the plane of a and b. e is for a held strain, and d for a free crystal.", "The values leave out spin–orbit coupling.", "The remaining notes are on the crystal's structure and ground state.", "r²SCAN+U can choose the wrong magnetic order, or give one to a crystal that really has none.", "A U can give moments to a compound with one d electron that really has none, as it does the metal SrVO₃, and VO₂, whose ions really pair."], "caution": "The crystal's structure or ground state is in some doubt; see the notes after the results.", "structure": {"cell": {"a": 14.309, "b": 7.105, "c": 10.277, "beta": 126.4}, "sites": [["Sn", "4a", 0, 0.2454, 0], ["V", "4a", 0.127, 0.4051, 0.8166], ["V", "4a", 0.2528, 0.0352, 0.7539], ["V", "4a", 0.3676, 0.3997, 0.6778], ["O", "4a", 0.0189, 0.3616, 0.8359], ["O", "4a", 0.0951, 0.4582, 0.1597], ["O", "4a", 0.1479, 0.0941, 0.0941], ["O", "4a", 0.1921, 0.1821, 0.8156], ["O", "4a", 0.25, 0.4954, 0.504], ["O", "4a", 0.3235, 0.1726, 0.6962], ["O", "4a", 0.35, 0.1086, 0.4078], ["O", "4a", 0.4051, 0.4693, 0.3385], ["O", "4a", 0.4786, 0.3739, 0.6631]], "relaxed_in": "r²SCAN+U (U = 1 eV on V)", "starting_structure": "a calculated one from the Alexandria database"}, "values": {"largest_longitudinal_e_C_per_m2": 0.12, "largest_longitudinal_d_pC_per_N": 2.2, "largest_shear_d_pC_per_N": 2.4, "size_of_hydrostatic_d_pC_per_N": 1.8, "largest_longitudinal_g_mV_m_per_N": 29.7, "largest_thickness_coupling_k2_percent": 0.3, "largest_shear_thickness_coupling_k2_percent": 0.3, "largest_clamped_film_e31f_C_per_m2": 0.09, "largest_harvesting_figure_GPa": 0.1, "e_C_per_m2": {"e11": -0.11, "e12": -0.03, "e13": -0.03, "e15": -0.01, "e24": 0.0, "e26": 0.03, "e31": -0.04, "e32": -0.05, "e33": 0.04, "e35": 0.01}, "d_pC_per_N": {"d11": -2.1, "d12": 0.5, "d13": -0.2, "d15": -0.8, "d24": 0.1, "d26": 0.9, "d31": -0.5, "d32": -0.8, "d33": 1.0, "d35": 0.1}, "elastic_constants_GPa": {"C11": 63.8, "C12": 29.3, "C13": 12.2, "C22": 91.8, "C23": 34.9, "C33": 67.9, "C44": 15.8, "C55": 36.6, "C66": 35.4, "C15": -8.0, "C25": 5.7, "C35": 9.5, "C46": 1.2}}, "ground_state": {"method": "r²SCAN+U", "program": "dft", "energy_above_hull_meV_per_atom": 38, "magnetic_order": "ferromagnetic", "kind_of_order_is_decided_in_this_method": false}, "notes_on_the_results": {"notes": ["The longitudinal e is largest in size along (x, y, z) = (0.98, 0.00, 0.18), at −0.12 C/m². Of that, +0.01 comes from the electrons with the atoms held, and −0.13 from the atoms' shifts, to which the vibration at 782 cm⁻¹ (70% O and 30% V, by kinetic energy) gives −0.28.", "A plate's most nearly longitudinal thickness vibration has a coupling k² of up to 0.3%, with the plate's normal along (x, y, z) = (0.98, 0.00, 0.21). Along it, the static permittivity with the cell held is 8.3, and the stiffness against stretching is 60 GPa. A shear thickness vibration's k² is up to 0.3%, with the normal along (x, y, z) = (0.77, 0.00, 0.64). Its motion is along (x, y, z) = (0.80, 0.00, −0.60), with an e of 0.07 C/m² in size and a stiffness at zero field of 27.6 GPa. The static permittivity along that normal is 8.2.", "In a film that its substrate holds in the plane, the transverse coefficient e₃₁,f, which is the charge on its faces for a stretch in the plane, is up to 0.09 C/m² in size, with the film's normal along (x, y, z) = (0.48, 0.48, 0.74). With that normal, e₃₁,f is −0.09 C/m² for a stretch along (x, y, z) = (0.79, −0.60, −0.12), against −0.02 for one across that. Of the −0.09, −0.01 comes from the electrons with the atoms held, and −0.08 from the atoms' shifts, to which the vibration at 297 cm⁻¹ (91% O, by kinetic energy) gives −0.11. The harvesting figure e₃₁,f²/ε is up to 0.1 GPa, with the normal along (x, y, z) = (0.46, 0.40, 0.80), where the film's relative permittivity is 8.9.", "In size, the largest longitudinal d is 2.2 pC/N, along (x, y, z) = (0.98, 0.00, 0.18). The largest voltage coefficient g of a plate with electrodes on its faces, which is d over the free crystal's permittivity, both along its normal, is 29.7 mV m/N, along (x, y, z) = (0.98, 0.00, 0.20). The largest shear coefficient of any cut is 2.4 pC/N in size, with the field along (x, y, z) = (0.67, 0.00, 0.75), and the shear in a plane that contains the field. The hydrostatic coefficient, which is the polarisation that an equal pressure on all sides gives, is 1.8 pC/N in size.", "For comparison, the crystal was relaxed again and calculated wholly in PBEsol, with a U of 2.4 eV on V. Its volume there is 1.1% larger. That gives a largest longitudinal e of 0.11 C/m² and d of 2.2 pC/N. That relaxation, and any run in PBEsol with phonons or Berry phases, count in this record's times, but not in its values.", "The remaining notes are on the crystal's structure and ground state.", "The magnetic order is undecided, since the lowest states are too close to rank with confidence."]}, "run_times": {"this_property": ["r²SCAN+U finite-difference Γ-point phonons with their ground state (26 atoms, 60 k-points, spin-polarised): 65 min on 16 vCPUs (AMD EPYC).", "r²SCAN+U single point with Berry-phase polarisation, 79 runs (26 atoms, 6×6×6 k-mesh, spin-polarised): 6.0 to 14 min each on 16 vCPUs (AMD EPYC), summing to 11 h.", "r²SCAN+U single point with Berry-phase polarisation, 9 runs (26 atoms, 7×7×7 k-mesh, spin-polarised): 6.7 to 11 min each on 32 vCPUs (AMD EPYC), summing to 82 min.", "HSE06 single point (26 atoms, 24 k-points, spin-polarised): 17 min on 16 vCPUs (AMD EPYC).", "HSE06 DFPT permittivity and Born charges with their ground state (26 atoms, 24 k-points, spin-polarised): 1.8 h on 32 vCPUs (AMD EPYC).", "PBEsol+U single point, 2 runs (26 atoms, 24 k-points, spin-polarised): 35 to 36 s each on 4 vCPUs (AMD EPYC).", "PBEsol+U single point, 2 runs (26 atoms, spin-polarised): 32 s (128 k-points) and 33 s (108 k-points) on 16 vCPUs (AMD EPYC).", "PBEsol+U search for the lowest filling of the orbitals (26 atoms, 2×2×2 k-mesh, spin-polarised, light settings): 15 s on 4 vCPUs (AMD EPYC).", "PBEsol+U relaxation (26 atoms, 48 k-points, spin-polarised, 8 steps): 44 s on 16 vCPUs (AMD EPYC).", "PBEsol+U single point with band energies, 3 runs (26 atoms, 108 k-points, spin-polarised): from 40 s (bands at 17 k-points) to 94 s (bands at 107 k-points) on 16 vCPUs (AMD EPYC), summing to 3.0 min.", "PBEsol+U DFPT Γ-point phonons, permittivity and Born charges with their ground state (26 atoms, 108 k-points, 432-point k-mesh for the field's response in a reduced basis, spin-polarised): 57 min on 32 vCPUs (AMD EPYC).", "PBEsol+U single point with Berry-phase polarisation, 9 runs (26 atoms, 7×7×7 k-mesh, spin-polarised): 5.5 to 10 min each on 32 vCPUs (AMD EPYC), summing to 71 min.", "Together these used 374 vCPU-hours."]}}